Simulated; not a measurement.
{"defect": "a vacancy of O", "place": "3.0 Å into the amorphous SiO₂ from interface 1, amorphous Y₂O₃ under amorphous SiO₂", "stack": "amorphous Y₂O₃ on amorphous SiO₂", "series": ["the O vacancy in a stack of amorphous Y₂O₃ on amorphous SiO₂, by its depth at interface 1, amorphous Y₂O₃ under amorphous SiO₂"], "model": "The clean cell has 205 atoms and is 11.0 × 11.0 Å in the plane. It repeats 12 Å of amorphous Y₂O₃ and 13 Å of amorphous SiO₂, with no vacuum. The periodic stack has 12 Å of amorphous Y₂O₃ and 13 Å of amorphous SiO₂, with two abrupt interfaces and no hydrogen. Both glasses were melted and quenched together, with walls to keep their cations from mixing, on the learned potential NEP89, and then annealed on the learned potential PET-MAD, while a restraint kept the layers from polarising along the normal. This one was chosen from 8 that r²SCAN relaxed, by their energies, gaps, built-in fields and odd coordinations. r²SCAN aged it by keeping whichever of 770 local disturbances lowered it, and relaxed its atoms and its period at a fixed area. The disorder of so small a cell leaves a built-in field of about 0.5 V/nm in the amorphous Y₂O₃, in r²SCAN. It is one model of many possible local structures.", "method": "Plane-wave PAW DFT in our DFT code, with waves that fade out about a cutoff of 510 eV and end at 561, the one k-point (¼, ¼, ¼) and 0.01 eV of Gaussian smearing. The meta-GGA r²SCAN and the screened hybrid HSE06 each relaxed all the atoms, at a fixed lattice. The learned potential PET-MAD, which knows no charge, relaxed 48 starts near this site and proposed 14 forms. Rough neutral single points, and then the relaxed states' orbitals, suggested which charges could be stable with the Fermi level between about -1.4 and 6.1 eV on HSE06's scale below. No charge past ±4 was tried, nor past ±2 in a cell that differs from the clean one only by an O atom or an added H. r²SCAN relaxed the likeliest forms, and some that were built by rule, with the charge +2, +1 or 0. In each charge that it held, it also relaxed any new form among the lowest two that another learned potential found from those forms and 32 or more distortions. That search had two rounds, whose starts and forms are counted together, repeats included. The second had more and other distortions, and handed up to twice as many forms to r²SCAN. HSE06 relaxed the lowest of them and further starts, with the charge +2, +1 or 0. Each charge's lowest state was then solved again, in every functional, with a free spin and a search for lower electronic states. A charge counts only if it stays at the defect. Its periodic images are removed by this study's own solution of Komsa and Pasquarello's model, with a Gaussian charge and a fitted dipole between layers of calculated permittivity, lined up at the far atoms. As a check, HSE06 relaxed each state again in a cell of twice the area, without that search. A layer's band edges are calculated apart, in the same functional on a k-mesh, and lined up by the potential at its inner atoms. They are the bulk material's, and lack a thin layer's confinement, though a monolayer's are those of the lone sheet. A crystal's have r²SCAN's shift from spin–orbit coupling, which nothing else has, and a glass's lie in the tails of its bands. No energy has vibrations or temperature.", "known_errors": "Against 10 measured levels of dangling bonds at Si and SiC under SiO₂, HSE06 was 0.58 eV off on average (28% of the gap). That failed our check, as it did no better between like cases than predicting no change. On Si its +1/0 levels were on average 0.31 eV too low (28%), and its 0/−1 levels 0.13 eV too high (12%). On SiC those of a C adatom over a second-layer C, which may not be the measured centre, were 2.01 eV too high (62%). Against 46 measured levels of main-group defects in bulk crystals, placed in the middle of such stacks' channels, HSE06 gave a value for 43, and was 0.13 eV off on average (7% of the gap). That missed our marks, but beat predicting no change between like cases. Against 24 measured levels of transition metals placed likewise, HSE06 was 0.18 eV off on average (13% of the gap). That passed our check. Against 9 measured levels in insulators, which are less surely assigned, HSE06 gave a value for 7, and was 0.54 eV off on average (8% of the insulator's calculated gap), mostly too low. That missed our marks, but beat predicting no change between like cases. Against 36 measured valence offsets at insulators, HSE06 was 0.73 eV off on average (36% of their size), mostly too low. That missed our marks, but beat predicting no change between like cases. HSE06's isotropic hyperfine couplings were a median of 22% from 9 measured ones. That missed our marks, but beat predicting no change between like cases. A 4×4 k-mesh moved r²SCAN's formation energies of seven defects by up to 0.03 eV (about 1%) in a stack on Si that is 12 Å wide, and a Si vacancy's by 0.18 eV (about 5%) in one of 11 Å. The search for forms had one round unless the method says two, and it can miss a lower one, above all in a glass. After one round, a harder search put some charge over 0.1 eV lower in r²SCAN in 18 of 70 random defects, by 0.55 eV on average (19% of those formation energies) and up to 1.3. After two, a third round did so in 8 of 50 others, by 0.47 eV on average (23% of those formation energies) and up to 1.0. A state with fewer than two unpaired electrons had our DFT code's light search for lower electronic states, and its standard one lowered none of 180 such states. In 139 defects, VASP's r²SCAN levels on the same structures differed by 0.02 eV on average (0.8% of the first layer's HSE06 gap).", "notes": ["In r²SCAN charge +2 lies 0.86 eV lower, by its relaxation alone, once the defect has moved to a site nearby, which isn't counted here.", "In HSE06 these atoms have left their sites in the clean stack, by up to 1.9 Å: in charge +2, Si131, O189 and O196. The energies and levels of such a charge include that rearrangement.", "In a cell of twice the area, charge +2 relaxed to other bonds, which is part of its change there.", "The defect may have further levels in its own layer's wider gap, since a charge whose orbital lies in the bands of amorphous Y₂O₃ can't be kept on it here."], "conventions": "Edges, levels and orbitals count from each functional's own valence edge of amorphous Y₂O₃, where that layer comes nearest to the defect. A formation energy has the Fermi level there, and exchanges atoms with O₂ molecules. Atoms keep their numbers in the clean stack. The near atoms' places count from the defect's centre, with z across the layers. Each is at its periodic image nearest that, so a bond may cross the cell's edge. An IAO charge is an atom's charge in our DFT code's intrinsic atomic orbitals. A distortion includes any shift of whole layers against each other, which so small a cell can exaggerate.", "the_site_in_the_clean_stack_in_HSE06": {"atoms": [{"atom": "O80", "bonds_angstrom": ["Si 1.596", "Si 1.596"], "bond_angles_degrees": [151.8], "iao_charge": -0.93}], "distances_between_its_neighbours_angstrom": [3.1]}, "band_edges_eV": {"HSE06": {"amorphous Y₂O₃": {"valence": 0.0, "conduction": 5.15}, "amorphous SiO₂": {"valence": -1.42, "conduction": 6.05}}, "HISS": {"amorphous Y₂O₃": {"valence": 0.0, "conduction": 5.89}, "amorphous SiO₂": {"valence": -1.65, "conduction": 6.89}}, "TASK": {"amorphous Y₂O₃": {"valence": 0.0, "conduction": 5.53}, "amorphous SiO₂": {"valence": -1.5, "conduction": 6.99}}, "r²SCAN": {"amorphous Y₂O₃": {"valence": 0.0, "conduction": 4.19}, "amorphous SiO₂": {"valence": -1.25, "conduction": 5.11}}}, "lowest held charges as the Fermi level rises through the gap of amorphous Y₂O₃": {"HSE06": ["+2", "0"], "HISS": ["+2", "0"], "TASK": ["+2", "0"], "r²SCAN": ["+2", "0"]}, "charge_transition_levels": [{"charges": "+2/+1", "eV": {"HSE06": 3.2, "HISS": 3.73, "TASK": 3.08, "r²SCAN": 2.47}, "against amorphous Y₂O₃": {"in the gap": ["HSE06", "HISS", "TASK", "r²SCAN"]}, "in_HSE06": {"both_charges_can_be_the_lowest": false, "mass_weighted_distortion_angstrom_root_u": 21.2, "note": "The two charges differ in their bonds, so the distortion and any relaxation energy include that rebonding, which may have a barrier.", "from the edges of amorphous Y₂O₃, eV": {"over_valence": 3.2, "under_conduction": 1.95}, "from the edges of amorphous SiO₂, eV": {"over_valence": 4.62, "under_conduction": 2.85}, "eV in a cell of twice the area": 3.3}}, {"charges": "+2/0", "eV": {"HSE06": 1.88, "HISS": 2.36, "TASK": 1.54, "r²SCAN": 1.21}, "against amorphous Y₂O₃": {"in the gap": ["HSE06", "HISS", "TASK", "r²SCAN"]}, "in_HSE06": {"both_charges_can_be_the_lowest": true, "mass_weighted_distortion_angstrom_root_u": 21.1, "note": "The two charges differ in their bonds, so the distortion and any relaxation energy include that rebonding, which may have a barrier.", "from the edges of amorphous Y₂O₃, eV": {"over_valence": 1.88, "under_conduction": 3.27}, "from the edges of amorphous SiO₂, eV": {"over_valence": 3.3, "under_conduction": 4.17}, "eV in a cell of twice the area": 1.96}}, {"charges": "+1/0", "eV": {"HSE06": 0.56, "HISS": 1.0, "TASK": -0.01, "r²SCAN": -0.04}, "against amorphous Y₂O₃": {"in the gap": ["HSE06", "HISS"], "under the valence edge": ["TASK", "r²SCAN"]}, "in_HSE06": {"both_charges_can_be_the_lowest": false, "note": "The two charges differ in their bonds, so the distortion and any relaxation energy include that rebonding, which may have a barrier.", "from the edges of amorphous Y₂O₃, eV": {"over_valence": 0.56, "under_conduction": 4.59}, "from the edges of amorphous SiO₂, eV": {"over_valence": 1.98, "under_conduction": 5.49}, "at the fixed atoms of charge +1": {"vertical_level_eV": 2.61, "relaxation_energy_eV": 2.05}, "eV in a cell of twice the area": 0.62}}], "U = E(q+1) + E(q−1) − 2E(q), in eV, by q": {"+1": {"HSE06": -2.64, "HISS": -2.73, "TASK": -3.09, "r²SCAN": -2.51}}, "charge_states": [{"charge": "+2", "formation_energy_eV": {"r²SCAN": 2.48}, "in_HSE06": {"net_spin_moment_mu_B": 0, "atoms": [{"atom": "Si131", "bonds_angstrom": {"O92": 1.583, "O48": 1.597, "O189": 1.655, "O196": 1.679}, "bond_angles_degrees": [102.1, 103.9, 105.8, 112.8, 115.1, 117.3], "iao_charge": 1.78, "iao_charge_in_the_clean_stack": 1.79}, {"atom": "Si117", "bonds_angstrom": {"O164": 1.56, "O54": 1.591, "O203": 1.631, "O151": 1.855}, "bond_angles_degrees": [85.3, 99.6, 100.0, 115.8, 115.9, 125.7], "iao_charge": 1.79, "iao_charge_in_the_clean_stack": 1.77}, {"atom": "Y5", "bonds_angstrom": {"O95": 2.153, "O155": 2.2, "O99": 2.307, "O178": 2.342, "O180": 2.584, "O57": 2.767, "O187": 2.937}, "iao_charge": 1.37, "iao_charge_in_the_clean_stack": 1.34}, {"atom": "O189", "bonds_angstrom": {"Si103": 1.605, "Si131": 1.655}, "bond_angles_degrees": [157.0], "iao_charge": -0.91}, {"atom": "Y18", "bonds_angstrom": {"O87": 2.074, "O69": 2.234, "O178": 2.288, "O45": 2.374, "O68": 2.39, "O164": 2.568}, "iao_charge": 1.29, "iao_charge_in_the_clean_stack": 1.29}, {"atom": "O99", "bonds_angstrom": {"Si120": 1.606, "Y5": 2.307, "Y19": 2.31}, "bond_angles_degrees": [96.4, 113.8, 136.4], "iao_charge": -0.89, "iao_charge_in_the_clean_stack": -0.89}, {"atom": "O171", "bonds_angstrom": {"Si125": 1.589, "Si120": 1.648}, "bond_angles_degrees": [138.9], "iao_charge": -0.91, "iao_charge_in_the_clean_stack": -0.91}, {"atom": "Y38", "bonds_angstrom": {"O178": 2.206, "O92": 2.21, "O144": 2.224, "O149": 2.262, "O69": 2.272}, "iao_charge": 1.27, "iao_charge_in_the_clean_stack": 1.32}], "distances_across_the_defect_angstrom": {"Si131–Si117": 4.9}, "new_bonds_angstrom": {"Y2–O176": 2.84, "Y5–O187": 2.94, "Y16–O173": 2.71, "Si117–O151": 1.85, "Si131–O189": 1.65, "Si131–O196": 1.68}, "broken_bonds_angstrom": {"Y5–O189": 4.07, "Y18–O99": 3.25, "Y18–O171": 3.29, "Y38–O189": 3.26, "Si131–O202": 3.49}, "largest_move_of_a_host_atom_angstrom": {"within 5 Å": 1.86, "beyond": 0.89}, "included_correction_for_periodic_images_eV": 0.35, "near_atoms_angstrom": {"O203": [-1.74, -0.97, 0.52], "Si117": [-0.8, -1.99, -0.35], "O199": [1.9, -1.18, 0.29], "O48": [-0.5, 2.37, 0.36], "O164": [-0.64, -1.63, -1.86], "O202": [2.37, 0.99, -1.3], "O92": [-0.23, 1.77, -2.27], "Si128": [2.71, -0.53, -0.99], "O54": [0.16, -2.94, 0.49], "Si131": [-0.59, 2.84, -1.16], "Si129": [1.67, -2.59, 1.05], "O62": [-1.37, 1.36, 2.69], "O138": [0.08, -0.6, 3.36], "Si116": [-0.96, 2.68, 1.89], "Si125": [-3.15, -1.76, 0.37], "O162": [2.49, -1.42, -2.36], "O151": [-2.31, -3.07, -0.43], "O185": [1.64, -2.53, 2.67], "O189": [-2.19, 3.2, -1.37], "O171": [-4.07, -1.06, -0.73], "O196": [0.48, 4.09, -1.52], "O69": [-0.7, -0.52, -4.41], "Y18": [-2.53, -1.51, -3.59], "Y38": [-1.43, 1.61, -4.12], "O144": [0.66, 1.84, -4.84], "O178": [-3.37, 0.56, -4.07], "O68": [-1.12, -3.27, -4.4], "Si103": [-3.46, 4.02, -1.92], "O155": [3.66, 1.11, -4.14], "Si120": [5.43, -1.24, -1.38], "Y19": [3.86, -1.1, -4.28], "O180": [3.94, 3.45, -2.68], "O45": [-3.83, -3.45, -3.16], "O99": [-5.5, -0.48, -2.78], "O187": [-4.91, 3.62, -1.3], "O57": [-3.58, 3.86, -3.52], "Y5": [-5.32, 1.71, -3.49], "O87": [-3.34, -1.94, -5.46], "O149": [-1.89, 3.06, -5.8], "O95": [-5.17, 2.02, -5.62]}}, "change of HSE06's formation energy in a cell of twice the area, eV": -0.13, "higher_forms_without_the_electronic_search": {"r²SCAN": [{"eV_higher": 0.43, "net_spin_moment_mu_B": 0, "new_bonds_angstrom": {"Y2–O176": 2.85, "Y38–O56": 2.96, "Si117–O151": 1.82, "Si131–O196": 1.69}, "broken_bonds_angstrom": {"Y17–O53": 3.41, "Y18–O171": 3.36}}, {"eV_higher": 0.57, "net_spin_moment_mu_B": 0, "new_bonds_angstrom": {"Y2–O176": 2.7, "Y3–O180": 2.94, "Si117–O199": 1.85, "Si131–O196": 1.68}, "broken_bonds_angstrom": {"Y17–O53": 3.15, "Y18–O99": 3.47, "Y18–O171": 3.55}}]}}, {"charge": "+1", "formation_energy_eV": {"HSE06": 4.12, "HISS": 4.04, "r²SCAN": 4.95}, "in_HSE06": {"net_spin_moment_mu_B": 1, "atoms": [{"atom": "Si131", "bonds_angstrom": {"O92": 1.565, "O48": 1.584, "O202": 1.622}, "bond_angles_degrees": [110.0, 117.9, 118.1], "iao_charge": 1.56, "iao_charge_in_the_clean_stack": 1.79}, {"atom": "Si117", "bonds_angstrom": {"O164": 1.573, "O54": 1.6, "O203": 1.607}, "bond_angles_degrees": [108.6, 112.5, 119.4], "iao_charge": 1.49, "iao_charge_in_the_clean_stack": 1.77}, {"atom": "Y37", "bonds_angstrom": {"O196": 2.155, "O144": 2.245, "O155": 2.294, "O180": 2.318, "O44": 2.4, "O92": 2.464}, "iao_charge": 1.36, "iao_charge_in_the_clean_stack": 1.36}, {"atom": "O202", "bonds_angstrom": {"Si131": 1.622, "Si128": 1.669}, "bond_angles_degrees": [125.4], "iao_charge": -0.89, "iao_charge_in_the_clean_stack": -0.9}], "distances_across_the_defect_angstrom": {"Si131–Si117": 2.69}, "broken_bonds_angstrom": {"Y37–O202": 3.15}, "largest_move_of_a_host_atom_angstrom": {"within 5 Å": 0.84, "beyond": 0.34}, "hirshfeld_spins": {"Si117": 0.29, "Si131": 0.25, "O164": 0.14, "O202": 0.07}, "hyperfine_couplings_MHz": [{"atom": "Si117", "isotope": "Si-29", "isotropic": -228.7, "principal_values": [-282.9, -202.0, -201.1]}, {"atom": "Si131", "isotope": "Si-29", "isotropic": -158.8, "principal_values": [-202.5, -137.1, -136.7]}, {"atom": "O164", "isotope": "O-17", "isotropic": -33.8, "principal_values": [-83.4, -9.2, -8.9]}, {"atom": "O48", "isotope": "O-17", "isotropic": -53.3, "principal_values": [-75.1, -42.7, -42.3]}], "localised_orbitals": [{"eV": 1.8, "spin": "down", "filling": 0.0, "share_on_the_near_atoms": 0.96, "largest_shares": {"Si117": 0.28, "Si131": 0.25, "O164": 0.13, "O202": 0.07}}], "included_correction_for_periodic_images_eV": 0.12, "near_atoms_angstrom": {"Si131": [0.45, 1.12, -0.65], "Si117": [-0.53, -1.36, -0.3], "O48": [1.71, 0.6], "O203": [-1.86, -1.12, 0.58], "O202": [2.06, 0.91, -0.52], "O164": [-0.83, -1.49, -1.83], "O54": [0.36, -2.48, 0.43], "O92": [0.1, 1.68, -2.06], "O199": [2.62, -1.38, 0.59], "Si128": [2.87, -0.53, -0.77], "Si116": [-0.94, 2.41, 1.93], "O138": [0.15, -0.6, 3.34], "Si129": [1.81, -2.64, 1.16], "O162": [2.4, -1.11, -2.19], "O62": [-1.51, 1.3, 2.94], "Si125": [-3.12, -2.07, 0.18], "O185": [1.64, -2.63, 2.77], "Y37": [2.09, 2.57, -3.2], "O144": [0.51, 2.04, -4.71], "O196": [1.52, 4.47, -2.35], "O155": [3.67, 1.21, -4.15], "O180": [4.21, 3.28, -2.59], "O44": [2.43, 3.85, -5.21]}}, "change of HSE06's formation energy in a cell of twice the area, eV": -0.04, "higher_forms_without_the_electronic_search": {"HSE06": [{"eV_higher": 0.12, "net_spin_moment_mu_B": 1, "new_bonds_angstrom": {"Si131–O196": 1.69}, "broken_bonds_angstrom": {"Y17–O53": 3.52}}], "r²SCAN": [{"eV_higher": 0.07, "net_spin_moment_mu_B": 1, "new_bonds_angstrom": {"Y38–O56": 2.95, "Si131–O196": 1.69}, "broken_bonds_angstrom": {"Y17–O53": 3.49}}]}}, {"charge": "0", "formation_energy_eV": {"HSE06": 4.68, "HISS": 5.04, "r²SCAN": 4.9}, "in_HSE06": {"net_spin_moment_mu_B": 0, "atoms": [{"atom": "Si131", "bonds_angstrom": {"O92": 1.604, "O48": 1.618, "O202": 1.693, "Si117": 2.358}, "bond_angles_degrees": [100.6, 108.0, 111.2, 112.0, 112.4, 112.6], "iao_charge": 1.36, "iao_charge_in_the_clean_stack": 1.79}, {"atom": "Si117", "bonds_angstrom": {"O164": 1.609, "O203": 1.637, "O54": 1.649, "Si131": 2.358}, "bond_angles_degrees": [103.0, 104.1, 107.1, 107.8, 111.1, 122.9], "iao_charge": 1.31, "iao_charge_in_the_clean_stack": 1.77}], "distances_across_the_defect_angstrom": {"Si131–Si117": 2.36}, "new_bonds_angstrom": {"Si117–Si131": 2.36}, "largest_move_of_a_host_atom_angstrom": {"within 5 Å": 0.63, "beyond": 0.36}, "included_correction_for_periodic_images_eV": 0.0, "near_atoms_angstrom": {"Si131": [0.4, 0.97, -0.62], "Si117": [-0.48, -1.21, -0.4], "O48": [-0.13, 1.85, 0.63], "O203": [-1.84, -1.11, 0.5], "O202": [2.09, 0.98, -0.75], "O54": [0.35, -2.44], "O92": [0.0, 1.65, -2.02], "O164": [-0.93, -1.61, -1.89], "O199": [2.57, -1.27, 0.55], "Si128": [2.86, -0.49, -0.84], "Si116": [-0.86, 2.47, 1.91], "Si129": [1.77, -2.58, 1.08], "O138": [0.16, -0.59, 3.34], "O162": [2.41, -1.16, -2.23], "O62": [-1.45, 1.35, 2.91], "Si125": [-3.07, -2.07, 0.13], "O185": [1.62, -2.6, 2.7]}}, "change of HSE06's formation energy in a cell of twice the area, eV": 0.02}], "to_add_to_HSE06's_formation_energies_eV": {"with O from amorphous SiO₂ that is in equilibrium with the element Si": -4.29}, "agreement_of_the_functionals": {"formation_energies_of_one_sign": "3 of 3"}, "run_times": ["r²SCAN relaxation in our DFT code (205 atoms): 38 s on 16 vCPUs (AMD EPYC).", "search of the defect's forms with the learned potential PET-MAD, 2 runs (204 atoms): 201 to 268 s each on 16 vCPUs (AMD EPYC).", "r²SCAN single point with a search for lower states in our DFT code (205 atoms): 169 s on 16 vCPUs (AMD EPYC).", "r²SCAN rough single points on the proposed forms in our DFT code, 2 runs (204 atoms): 84 to 212 s each on 16 vCPUs (AMD EPYC 9755, Intel Xeon Platinum 8175M).", "r²SCAN relaxation in our DFT code, 16 runs (204 to 205 atoms): 11 to 24 s each on one H100.", "relaxations with a learned potential, and not DFT, 6 runs (204 atoms): 8 to 14 s each on one shared H100.", "r²SCAN single point with a search for lower states in our DFT code, 4 runs (204 atoms): 12 s each on one H100.", "HSE06 relaxation in our DFT code (205 atoms): 310 s on 16 vCPUs (AMD EPYC).", "HSE06 single point with a search for lower states in our DFT code (205 atoms): 32 s on one H200.", "HSE06 relaxation in our DFT code, 8 runs (204 to 410 atoms): 16 to 67 s each on one H100.", "HSE06 single point with a search for lower states in our DFT code, 4 runs (204 atoms): 31 to 33 s each on one H100.", "HISS single point with a search for lower states in our DFT code, 3 runs (204 atoms): 48 to 53 s each on one H100.", "HISS single point with a search for lower states in our DFT code (205 atoms): 56 s on one H200.", "TASK single point with a search for lower states in our DFT code, 3 runs (204 atoms): 12 to 13 s each on one H100.", "TASK single point with a search for lower states in our DFT code (205 atoms): 130 s on 16 vCPUs (AMD EPYC)."]}